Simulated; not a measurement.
{"stack_from_the_bottom_up": "Al3Sc(111) | about 7.5 F atoms per nm² | Al3Sc(111)", "subject": "The electrical resistance and the adhesion of a join that holds foreign atoms, such as an etch, a precursor or the air leaves, as at the floor of a via in a chip's wiring.", "series": ["Conductors on both sides of about 7.5 F atoms per nm² (what changes is the conductor)", "F between two crystals of Al3Sc(111) (what changes is its amount)", "About 7.5 foreign atoms per nm² between two crystals of Al3Sc(111) (what changes is their element)"], "method": {"structure": "Plane-wave PAW r²SCAN in our DFT code, at 0 K, with a smooth cutoff centred on 570 eV and no spin–orbit coupling. The slab has 131 atoms and 87 Å², with vacuum beyond it and a dipole correction. Its crystals share one plane lattice, at which each bulk was relaxed along the normal. Each lead's outer planes keep that bulk's spacing, and the upper ones move as one block. The rest was relaxed with 12 k-points in the plane and 0.2 eV of Gaussian smearing, without spin.", "search": "The learned potentials PET-MAD-XS and PET-MAD proposed forms, in 2,790 relaxations and short anneals. Those varied each crystal's translation and twin, the foreign atoms' places, those of a compound's unlike atoms, and the number of each lead's atoms at its face (by whole formula units), which come from or go to its bulk. The first, independent searches ended 0.11, 0.20, 0.21 and 0.21 J/m² over PET-MAD's lowest, and others went on from their forms, so a lower one may well exist. r²SCAN relaxed 12 forms, and the lowest that kept both leads' crystals whole is given. The faces, their orientation and the repeat were chosen, and the foreign atoms were kept at the join and from forming a gas's molecules, so their loss wasn't tried.", "resistance": "Landauer transmission at zero bias between two semi-infinite perfect crystals, from plane-wave PAW DFT in our DFT code, in r²SCAN, PBEsol and LAK (the meta-GGA of Lebeda, Aschebrock and Kümmel), all on one structure. The junction's potential comes from a slab of 227 atoms, with about 15 Å or more of each crystal, k-points that span 38 Å or more, a Gaussian smearing of 0.1 eV and no search for lower electronic states. Each crystal's potential comes from a bulk run of its own. The plane waves fade out smoothly around 570 eV in r²SCAN, 510 eV in PBEsol and 570 eV in LAK. The conductance per area, G, is averaged over the electrons' energies at 300 K, with the atoms at rest, and is summed over 74 inequivalent k-points in r²SCAN, on a fixed mesh of 12×12. With G₁ and G₂ the perfect crystals' ballistic conductances, the specific resistance is 1/G − (1/G₁ + 1/G₂)/2, a formula that takes the arriving electrons' directions to be randomised. 1 fΩ m² is 10⁻¹⁵ Ω m².", "adhesion": "The work of separation is the least that was found for a cut at the join, with the foreign atoms free to take any place on either face, so a fast crack may need more. The leads' atoms only relax after each such move, though that can rebuild a face. None comes from or goes to the bulk on parting, so the faces keep any vacancies of the join. The potentials relaxed 694 partings, and r²SCAN their best 6. Those came from two independent searches, whose works differed by 0.02 J/m² (1.6%). They tried other places for the foreign atoms only in cuts that ran among them or within about a plane of the nearest, though then from any depth, and only relaxed the other cuts. Each half keeps the stack's plane lattice, and was shaken and relaxed by r²SCAN, with no other search for reconstructions. The energies are single points with 22 k-points and 0.15 eV of smearing, extrapolated to none, each with a search for lower electronic states, which tries other magnetic orders in r²SCAN only. PBEsol and RPBE use r²SCAN's structures, scaled evenly to their own mean volume of the two leads."}, "checks_and_errors": {"resistance": "This method missed its lab check. On sharp joins of 27 pairs of elemental metals, the main method differed from the resistances measured in cold, mostly sputtered multilayers by a factor of 1.8 on average, with 16 too high, and several off by over threefold. A magnet counted by a quarter of the sum of its two spins' resistances. Without the 4 pairs that mix most in those samples the mean factor was 1.6. Where two pairs' measurements differ by over 75%, it ordered them rightly 83% of the time. Through a layer of h-BN it was many orders of magnitude under the one measurement, whose transferred sheet may not have been in clean contact. We found no usable measurement for a conducting liner, a residue or a compound's join. As a second code, SIESTA with TBtrans repeated 88 of our smaller junctions in PBEsol, on the same structures and by the same formula. Of those, 53 had a liner or residue, and 81 were drawn at random. It gave no result on 2 more. It hadn't finished 2 more. Our DFT code's whole resistance differed from SIESTA's by a median 1.9%, and by at most 17%.", "adhesion": "Works of adhesion missed our lab check, on 12 similar pairs, nearly all with Cu. Clean cells at 0 K differed from the measurements, most of which were made hot, by 99% of their size on average (10 too high).", "our_tests_of_these_stacks": "In 12 stacks, longer leads with refined k-points moved the resistance by under 4%, but by 9% through graphene. In eight, denser k-points moved the work by under 1%. The structure is far less sure. Nearly tied forms have differed twofold in resistance. In ten such joins a repeat of 1.6 to 2 times the area, with nearly the same amount, changed the resistance by a median 11% and by up to 33%. It changed the work by a median 11% and by up to 43%, except that the weakest join's doubled. Those changes include any misses of the searches. In 12 drawn at random, a search of twice the effort from another seed ended over 0.01 J/m² lower twice and higher twice, by up to 0.09 J/m² (about 4% of a typical work). ", "limits": "A join with foreign atoms is in the lowest form that was found with the conductors' faces free to rearrange, and not as a process would leave it. Leads of one conductor are aligned or twinned, so their clean join has no ordinary grain boundary and little or no resistance, whereas two conductors' has its own. The repeat is too small for wide islands. Semilocal functionals can make an oxide or a halide conduct too well."}, "layers_in_r²SCAN": {"lower Al3Sc": {"crystal": "L12", "surface_cells": 3, "principal_strains_in_the_plane_percent": [0.0, 0.0], "strain_along_the_normal_percent": 0.0}, "F": {"atoms": {"F": 7}, "atoms_per_nm2": 8.1, "range_of_their_heights_A": 3.78}, "upper Al3Sc": {"crystal": "L12", "surface_cells": 3, "principal_strains_in_the_plane_percent": [0.0, 0.0], "strain_along_the_normal_percent": 0.0, "least_angle_between_its_closest_rows_and_those_of_the_crystal_below_deg": 0, "orientation": "the lower lead's, turned by 180° about the normal"}, "the_conductor's_atoms_at_the_join_beyond_two_perfect_faces": 4}, "resistance": {"by_method": {"r²SCAN": {"specific_resistance_fOhm_m2": 2.67, "conductance_per_fOhm_m2": 0.2212, "perfect_crystal's_ballistic_conductance_per_fOhm_m2": 0.54, "percent_of_channels_reflected": 59.0, "change_in_the_resistance_on_every_other_k_point_percent": 3.5}, "PBEsol": {"specific_resistance_fOhm_m2": 2.6, "conductance_per_fOhm_m2": 0.2249, "perfect_crystal's_ballistic_conductance_per_fOhm_m2": 0.541, "percent_of_channels_reflected": 58.4, "change_in_the_resistance_on_every_other_k_point_percent": 2.3}, "LAK": {"specific_resistance_fOhm_m2": 2.71, "conductance_per_fOhm_m2": 0.2192, "perfect_crystal's_ballistic_conductance_per_fOhm_m2": 0.54, "percent_of_channels_reflected": 59.4, "change_in_the_resistance_on_every_other_k_point_percent": 3.3}}, "range_across_methods_as_percent_of_their_mean": 4.2, "what_it_adds_to_a_via_of_10_by_10_nm_in_r²SCAN_ohm": 26.7}, "adhesion": {"the weakest cut": {"work_of_separation_J_m2": {"r²SCAN": 1.33, "PBEsol": 1.34, "RPBE": 0.91}, "F_atoms_on_each_half": {"lower": 6, "upper": 1}, "outer_layers_of_each_relaxed_half_ending_at_its_face": {"lower": "9 Al + 3 Sc / 6 Al + 3 Sc / 6 F", "upper": "9 Al + 3 Sc / 6 Al + 1 F + 1 Sc"}, "work_functions_of_the_parted_faces_in_r²SCAN_eV": {"lower half": 4.19, "upper half": 4.21}}}, "other_low_forms": [{"r²SCAN_energy_over_the_given_form_J_m2": 0.022, "r²SCAN_specific_resistance_fOhm_m2": 2.74}, {"r²SCAN_energy_over_the_given_form_J_m2": 0.022, "r²SCAN_specific_resistance_fOhm_m2": 2.73}], "with_copper_for_comparison": {"Cu(111) | about 7.5 F atoms per nm² | Cu(111)": {"specific_resistance_fOhm_m2": {"r²SCAN": 1.11, "PBEsol": 1.05, "LAK": 1.14}, "work_of_separation_J_m2": {"r²SCAN": 1.47, "PBEsol": 1.47, "RPBE": 0.62}, "notes": ["On parting, 1 Cu of the leads moved by over 1 Å (up to 2.7), and the work includes whatever that rebuilding gains."]}}, "bonds_and_charges_in_r²SCAN": {"F": {"its_atoms": {"F": {"atoms": 7, "mean_bader_charge_e": -0.88}}, "their_neighbours": {"F-F": {"shortest_A": 2.43}, "F-Al": {"shortest_A": 1.8, "within_2.14_A": {"for_each_atom": 0.7, "mean_A": 1.89}}, "F-Sc": {"shortest_A": 1.94, "within_2.42_A": {"for_each_atom": 1.7, "mean_A": 2.09}}}, "the_leads'_atoms_within_its_range_of_heights": {"Al": {"atoms": 12, "mean_bader_charge_e": -0.2}, "Sc": {"atoms": 4, "mean_bader_charge_e": 1.67}}, "the_leads'_atoms_that_it_touches_beyond_that_range": {"Al": {"atoms": 2, "mean_bader_charge_e": 0.23}, "Sc": {"atoms": 1, "mean_bader_charge_e": 1.48}}}, "the leads' deeper relaxed planes": {"lower Al3Sc": {"Al": {"atoms": 17, "mean_bader_charge_e": -0.44}, "Sc": {"atoms": 6, "mean_bader_charge_e": 1.29}}, "upper Al3Sc": {"Sc": {"atoms": 6, "mean_bader_charge_e": 1.28}, "Al": {"atoms": 18, "mean_bader_charge_e": -0.43}}}, "net_bader_charge_e_per_nm2": {"F": -7.1}}, "notes": ["From the bottom up, the repeat's layers of atoms around the F are 9 Al + 3 Sc / 6 Al + 2 Sc + 1 F / 2 F / 1 F + 1 Sc / 6 Al + 2 F + 1 Sc (over 0.6 Å) / 1 F / 9 Al + 3 Sc / 9 Al + 3 Sc, with 2.3, 0.7, 0.7, 1.0, 1.0, 1.4 and 2.4 Å between their mean heights. The plane there that the fewest bonds between the leads' atoms cross has 50% as many as in the lower crystal, counting a bond as fading from 2.98 to 3.32 Å."], "structure": {"about": "The relaxed slab. Its first 24 atoms and its next 24 are perfect crystal, which the lower and the upper lead continue.", "cell_A": [[10.0101, 0.0, 0.0], [-5.005, 8.669, 0.0], [0.0, 0.0, 38.0]], "atoms_A": [["Al", -1.668, 5.779, 8.859], ["Al", 3.337, 2.89, 8.859], ["Al", 8.342, 0.0, 8.859], ["Al", 0.834, 1.445, 8.859], ["Al", 0.834, 7.224, 8.859], ["Al", 5.839, 4.334, 8.859], ["Al", 0.834, 4.334, 8.859], ["Al", 5.839, 1.445, 8.859], ["Al", -4.171, 7.224, 8.859], ["Sc", -1.668, 2.89, 8.859], ["Sc", 3.337, 0.0, 8.859], ["Sc", 3.337, 5.779, 8.859], ["Al", 1.668, 0.0, 6.5], ["Al", 1.668, 5.779, 6.5], ["Al", 6.673, 2.89, 6.5], ["Al", -0.834, 4.334, 6.5], ["Al", 4.171, 1.445, 6.5], ["Al", 4.171, 7.224, 6.5], ["Al", -0.834, 7.224, 6.5], ["Al", 4.171, 4.334, 6.5], ["Al", -0.834, 1.445, 6.5], ["Sc", -3.337, 5.779, 6.5], ["Sc", 1.668, 2.89, 6.5], ["Sc", 6.673, 0.0, 6.5], ["Sc", 5.154, 3.155, 27.815], ["Sc", 0.149, 6.045, 27.815], ["Sc", 0.149, 0.265, 27.815], ["Al", 2.652, 1.71, 27.815], ["Al", -2.353, 4.6, 27.815], ["Al", 2.652, 7.489, 27.815], ["Al", 2.652, 4.6, 27.815], ["Al", -2.353, 7.489, 27.815], ["Al", 7.657, 1.71, 27.815], ["Al", 5.154, 0.265, 27.815], ["Al", 0.149, 3.155, 27.815], ["Al", 5.154, 6.045, 27.815], ["Sc", 3.486, 6.045, 30.174], ["Sc", 3.486, 0.265, 30.174], ["Sc", -1.519, 3.155, 30.174], ["Al", 0.984, 4.6, 30.174], ["Al", -4.021, 7.489, 30.174], ["Al", 5.989, 1.71, 30.174], ["Al", 0.984, 7.489, 30.174], ["Al", 0.984, 1.71, 30.174], ["Al", 5.989, 4.6, 30.174], ["Al", 3.486, 3.155, 30.174], ["Al", -1.519, 6.045, 30.174], ["Al", 8.491, 0.265, 30.174], ["Al", -1.576, 5.86, 16.023], ["Al", 8.38, 0.003, 15.98], ["Al", 0.738, 1.464, 15.882], ["Al", 0.844, 7.339, 15.934], ["Al", 1.703, 5.86, 18.306], ["Al", 0.836, 4.388, 16.051], ["Al", -4.111, 7.38, 16.025], ["Sc", 8.24, 2.969, 15.993], ["Sc", 3.445, 5.731, 16.007], ["Al", 1.726, 0.038, 13.686], ["Al", 1.703, 5.765, 13.645], ["Al", 6.703, 2.888, 13.505], ["Al", -0.85, 4.391, 13.655], ["Al", 4.173, 1.411, 13.711], ["Al", 4.231, 7.234, 13.656], ["Al", -0.828, 7.299, 13.71], ["Al", 4.161, 4.374, 13.496], ["Al", 9.136, 1.47, 13.623], ["Sc", -3.33, 5.783, 13.66], ["Sc", 1.604, 2.933, 13.57], ["Sc", 1.736, 8.623, 13.532], ["Al", -0.023, 2.891, 11.22], ["Al", -0.002, 8.651, 11.23], ["Al", 5.012, 5.778, 11.23], ["Al", -2.501, 7.23, 11.26], ["Al", 2.5, 4.338, 11.21], ["Al", 7.513, 1.447, 11.201], ["Al", 2.487, 1.44, 11.239], ["Al", 2.52, 7.195, 11.214], ["Al", -2.503, 4.338, 11.238], ["Sc", -0.006, 0.002, 11.268], ["Sc", 0.005, 5.782, 11.28], ["Sc", 4.992, 2.865, 11.235], ["Sc", 5.217, 3.223, 20.595], ["Sc", 0.136, 6.013, 20.701], ["Sc", 0.137, 0.219, 20.707], ["Al", 2.53, 1.799, 20.824], ["Al", -2.324, 4.601, 20.772], ["Al", 2.591, 7.527, 20.629], ["Al", 0.172, 3.115, 20.657], ["Al", -2.327, 7.54, 20.565], ["Al", 7.736, 1.703, 20.757], ["Al", 5.224, 0.201, 20.708], ["Al", -0.699, 1.545, 18.314], ["Al", 5.129, 6.063, 20.749], ["Sc", 3.484, 6.047, 23.078], ["Sc", 3.498, 0.26, 23.055], ["Sc", -1.505, 3.17, 23.126], ["Al", 1.016, 4.561, 23.038], ["Al", -4.012, 7.474, 23.052], ["Al", 5.995, 1.71, 23.02], ["Al", 0.983, 7.462, 23.072], ["Al", 0.981, 1.699, 23.085], ["Al", 5.985, 4.585, 23.089], ["Al", 3.509, 3.16, 23.084], ["Al", -1.518, 6.048, 23.058], ["Al", 8.487, 0.27, 23.061], ["Sc", 6.821, 0.267, 25.414], ["Sc", 1.812, 3.156, 25.437], ["Sc", -3.181, 6.052, 25.426], ["Al", -0.681, 7.497, 25.448], ["Al", -0.686, 1.705, 25.455], ["Al", 4.324, 4.597, 25.449], ["Al", 4.326, 1.723, 25.433], ["Al", -0.678, 4.609, 25.453], ["Al", 4.325, 7.489, 25.444], ["Al", 1.816, 6.043, 25.442], ["Al", 1.824, 0.27, 25.446], ["Al", 6.811, 3.16, 25.453], ["Sc", 4.651, 2.191, 17.346], ["F", 2.85, 1.403, 17.877], ["Al", 1.627, 0.102, 18.253], ["F", 5.069, 1.426, 19.274], ["F", 4.179, 1.61, 15.496], ["Al", 4.129, 7.347, 18.339], ["F", 5.48, 3.746, 18.521], ["Sc", 6.585, 5.653, 18.332], ["Al", 2.648, 4.557, 20.638], ["Al", -0.776, 7.144, 18.259], ["F", 6.479, 2.299, 16.706], ["Al", -0.739, 4.347, 18.348], ["F", -0.01, 8.592, 17.282], ["F", 3.978, 3.886, 16.62]]}, "run_times": ["r²SCAN relaxation of a bulk crystal, in our DFT code (4 atoms): 14 s on 16 vCPUs (AMD EPYC).", "r²SCAN relaxation of the bulk crystals on their common plane lattice, in our DFT code (4 atoms): 26 s on 16 vCPUs (AMD EPYC).", "search for the stack's forms with the learned potentials PET-MAD-XS and PET-MAD, 10 runs (131 to 135 atoms): 1,429 to 6,500 s each on 16 vCPUs (AMD EPYC, Intel Xeon).", "r²SCAN relaxation of the stack, in our DFT code, 12 runs (131 to 135 atoms): 20 to 34 s each on one H200.", "r²SCAN single point of a strained bulk crystal, in our DFT code (4 atoms): 45 s on 16 vCPUs (AMD EPYC).", "r²SCAN single point, in our DFT code, 5 runs (63 to 131 atoms): 28 to 51 s each on one H200.", "search for the weakest cut with the learned potentials PET-MAD-XS and PET-MAD, 2 runs (131 atoms): 281 to 452 s each on 16 vCPUs (AMD EPYC).", "r²SCAN relaxation of one of the parted halves, in our DFT code, 12 runs (60 to 71 atoms): 9 to 14 s each on one H200.", "PBEsol relaxation of a bulk crystal, in our DFT code (4 atoms): 19 s on 16 vCPUs (AMD EPYC).", "PBEsol single point, in our DFT code, 3 runs (63 to 131 atoms): 14 to 23 s each on one H200.", "RPBE relaxation of a bulk crystal, in our DFT code (4 atoms): 18 s on 16 vCPUs (AMD EPYC).", "RPBE single point, in our DFT code, 3 runs (63 to 131 atoms): 15 to 29 s each on one H200.", "r²SCAN transmission in our DFT code, 3 runs (227 atoms): 98 to 126 s each on one H200.", "PBEsol transmission in our DFT code (227 atoms): 82 s on one H200.", "LAK transmission in our DFT code (227 atoms): 102 s on one H200."]}